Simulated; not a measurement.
{"formula": "C12H10CuN12", "space_group": "P-1", "property": "Bader charges", "method": {"name": "r²SCAN+rVV10, with Bader's analysis of the density", "program": "our DFT code", "known_error": "In our tests on over 100 crystals, our DFT code's and VASP's mean charges of an element differed by 0.01 e in the median, and by about 0.3 e at most, in perchlorates, where our DFT code's match a calculation with all the electrons."}, "notes": ["Sites are numbered by element in the order of the structure's list, and are given only where an element's atoms differ by 0.05 e or more.", "A Bader charge is not an oxidation state: in a salt it's usually smaller, and in an alloy it also counts how the atoms share the space.", "Our own script averages the atoms' charges, and gives any maximum of the density on a bond between two like atoms of a non-metal or metalloid to those atoms.", "The remaining notes are on the crystal's structure and ground state.", "Without a U, the gap in r²SCAN+rVV10 of a compound with moments on an open d shell can be several times too narrow.", "r²SCAN+rVV10 can choose the wrong magnetic order, or give one to a crystal that really has none."], "caution": "The crystal's structure or ground state is in some doubt; see the notes after the results.", "structure": {"cell": {"a": 6.25, "b": 7.043, "c": 9.185, "alpha": 101.67, "beta": 99.71, "gamma": 109.91}, "sites": [["Cu", "1a", 0, 0, 0], ["C", "2i", 0.1174, 0.1443, 0.3372], ["C", "2i", 0.1407, 0.6226, 0.8964], ["C", "2i", 0.2559, 0.2128, 0.4843], ["C", "2i", 0.2692, 0.3508, 0.8743], ["C", "2i", 0.431, 0.129, 0.2441], ["C", "2i", 0.4944, 0.2398, 0.5045], ["N", "2i", 0.1055, 0.7705, 0.9498], ["N", "2i", 0.1621, 0.4591, 0.8198], ["N", "2i", 0.2031, 0.0992, 0.2148], ["N", "2i", 0.3553, 0.2347, 0.9047], ["N", "2i", 0.3566, 0.6912, 0.3556], ["N", "2i", 0.4199, 0.8013, 0.6186], ["H", "2i", 0.0662, 0.8762, 0.686], ["H", "2i", 0.1852, 0.2497, 0.5808], ["H", "2i", 0.1897, 0.6821, 0.3453], ["H", "2i", 0.4202, 0.6912, 0.2613], ["H", "2i", 0.4968, 0.0892, 0.1451]], "relaxed_in": "r²SCAN+rVV10", "starting_structure": "a measured one from the Crystallography Open Database"}, "values": {"mean_charges_e": {"Cu": 1.21, "C": 1.06, "N": -1.37, "H": 0.26}, "charges_of_unlike_sites_e": {"C1": 0.49, "C2": 1.82, "C3": 0.0, "C4": 1.74, "C5": 1.19, "C6": 1.11, "N1": -1.41, "N2": -1.54, "N3": -1.33, "N4": -1.37, "N5": -1.29, "N6": -1.29, "H1": 0.13, "H2": 0.09, "H3": 0.46, "H4": 0.47, "H5": 0.13}, "mean_basin_volumes_Å3": {"Cu": 9.9, "C": 8.2, "N": 16.7, "H": 4.7}}, "ground_state": {"method": "r²SCAN+rVV10", "program": "our DFT code", "energy_above_hull_meV_per_atom": 233, "magnetic_order": "ferromagnetic", "kind_of_order_is_decided_in_this_method": false}, "notes_on_the_results": {"notes": ["The remaining notes are on the crystal's structure and ground state.", "Its volume ends 6% smaller than in the measured structure from which it began. The calculation leaves out thermal and zero-point expansion.", "The magnetic order is undecided, since the lowest states are too close to rank with confidence.", "The gap depends on the order: in r²SCAN+rVV10 and on the same k-points, another state, with opposed spins and no net moment, has a gap that is 0.06 eV wider."]}, "run_times": {"this_property": ["Our DFT code, r²SCAN+rVV10 single point with Bader charges (35 atoms, 120 k-points, spin-polarised): 71 s on 16 vCPUs (AMD EPYC)."]}}